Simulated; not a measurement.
{"material": "amorphous Zr₈₅Ta₉Si₆ oxide", "nominal_atomic_percent": {"O": 67.16, "Si": 1.97, "Ta": 2.96, "Zr": 27.91}, "how_its_cells_were_made": "The learned potential PET-MAD-S 1.6 cooled 6 melts of about 99 atoms (starting temperature 3800 to 4300 K) at 83 to 95 K/ps, with its pressure corrected to DFT's, to 45% of their starting temperature, and then to 300 K in a few ps. VASP, in r²SCAN+rVV10 without spin, then relaxed each glass's atoms and volume at 0 K. Springs kept the hot anions from pairing. So fast a quench leaves more disorder than a real glass has, and the composition may really crystallise or unmix.", "cell": "Number 6 of 6. One cell's values scatter about the glass's.", "atoms_in_the_cell": {"O": 68, "Si": 1, "Ta": 4, "Zr": 28}, "structure": {"method": "A learned potential's quench, last relaxed in r²SCAN+rVV10 by our DFT code.", "cubic_cell_side_angstrom": 10.811, "positions_angstrom": {"O": [[4.15, 2.38, 10.33], [2.88, 1.46, 8.04], [4.75, 3.07, 7.79], [9.34, 8.17, 6.54], [4.59, 1.52, 2.91], [7.87, 8.82, 4.13], [9.99, 1.07, 2.51], [0.51, 4.09, 3.92], [1.41, 1.57, 10.14], [2.31, 9.18, 4.23], [7.57, 0.61, 4.03], [9.11, 10.73, 6.18], [5.36, 7.32, 1.1], [1.98, 6.66, 4.19], [0.27, 0.14, 4.63], [5.61, 5.56, 9.36], [10.41, 6.47, 2.96], [5.33, 1.1, 5.41], [7.51, 3.93, 4.0], [2.02, 5.43, 1.52], [9.16, 3.94, 1.55], [4.73, 6.92, 4.48], [7.52, 5.4, 0.3], [10.0, 2.38, 5.24], [8.43, 7.72, 9.08], [10.55, 8.55, 4.45], [3.14, 6.91, 9.92], [1.8, 3.51, 6.52], [7.4, 2.91, 9.74], [2.56, 6.14, 6.58], [1.02, 2.68, 1.88], [5.52, 5.35, 6.85], [6.67, 9.46, 7.16], [0.31, 6.55, 8.55], [6.5, 2.69, 1.83], [2.02, 9.4, 7.0], [8.69, 10.04, 10.08], [8.24, 0.84, 8.27], [8.25, 5.18, 8.63], [5.3, 3.54, 5.09], [5.47, 8.6, 9.72], [2.4, 4.62, 8.95], [3.09, 7.85, 2.14], [5.32, 0.63, 8.77], [10.05, 3.33, 8.2], [0.35, 1.15, 7.58], [1.02, 7.89, 0.61], [10.56, 5.89, 5.8], [7.43, 6.43, 3.28], [0.4, 4.09, 10.43], [7.92, 6.07, 5.88], [10.07, 6.17, 0.2], [3.05, 4.35, 4.41], [4.08, 10.37, 1.25], [4.22, 7.69, 7.5], [5.29, 5.0, 2.77], [5.39, 9.56, 3.44], [7.73, 2.93, 6.78], [6.76, 0.4, 0.56], [3.12, 9.73, 9.49], [9.6, 1.81, 10.81], [10.59, 9.52, 8.24], [7.84, 8.13, 0.98], [0.36, 10.22, 10.67], [4.46, 9.59, 5.91], [10.06, 9.19, 2.09], [2.59, 1.43, 4.56], [1.7, 0.19, 2.21]], "Si": [[4.28, 1.86, 8.8]], "Ta": [[1.47, 5.06, 5.4], [0.47, 1.0, 0.96], [9.38, 1.91, 6.89], [8.03, 1.07, 10.16]], "Zr": [[1.27, 6.04, 10.23], [8.54, 9.58, 8.02], [3.92, 5.85, 8.27], [6.56, 8.12, 2.52], [6.32, 10.14, 5.24], [3.53, 5.88, 2.88], [9.81, 8.44, 0.21], [9.36, 10.37, 3.71], [1.4, 10.6, 8.87], [4.71, 9.57, 8.06], [3.46, 10.6, 3.28], [0.71, 1.97, 3.85], [0.24, 9.61, 6.17], [6.76, 7.04, 10.2], [6.65, 4.06, 8.02], [1.2, 3.0, 8.65], [3.26, 7.93, 5.64], [3.68, 2.64, 5.75], [6.37, 2.23, 3.91], [9.12, 7.03, 4.52], [1.04, 8.04, 2.76], [3.75, 8.5, 0.26], [7.21, 4.55, 2.06], [6.19, 5.41, 4.92], [9.15, 4.22, 10.27], [0.18, 4.66, 1.99], [9.45, 6.41, 7.55], [5.08, 1.35, 0.96]]}}, "density": {"method": "The volume that VASP's r²SCAN+rVV10 gave after the learned potential's quench.", "known_error": "It was 4% from the measured density (root mean square) in 45 oxide glasses and dense films.", "g_per_cm3": 5.77}, "thermal_conductivity": {"method": "Calculated by the harmonic theory of Allen and Feldman, in r²SCAN+rVV10 without spin, by our plane-wave PAW DFT code. That relaxed the cell's atoms again at its volume, to 0.003 eV/Å, and found its force constants by perturbation theory, at 500 eV and Γ. They were interpolated to 4×4×4 wavevectors, with the long-ranged forces of the Born charges. A mode's diffusivity sums its couplings to the others by the heat flux, and we gave that sum's delta function a Gaussian's standard deviation of 1.1 meV, which is four spacings of the lower half of the modes. The modes have Bose–Einstein statistics, and the structure is frozen at every temperature. Anharmonicity, the long free paths of sound waves, any electrons' heat and a film's interfaces are left out.", "known_error": "It usually reads low, and it failed its check on films. For about 55 bulk oxide glasses at room temperature, it gave a median 0.8 of the measured value, and 0.65 to 1.1 for eight in ten. About a quarter of those were measured as diffusivities, which we multiplied by our own heat capacities. For 19 oxide and nitride films the median was 0.8 too, but that range was 0.5 to 1.6, and it predicted the changes between one laboratory's films no better than assuming none. In–Zn and In–Ga–Zn oxides read 0.45 to 0.75, and no oxide of Hf or Zr could be checked. Other temperatures are nearly unchecked, and the cold values can be much lower still, as Si₃N₄'s was at 100 K.", "at_300_k_w_per_m_k": 1.01, "along_x_y_and_z_at_300_k_w_per_m_k": [1.01, 1.01, 1.01], "by_temperature_w_per_m_k": {"100 K": 0.477, "150 K": 0.686, "200 K": 0.834, "250 K": 0.938, "300 K": 1.01, "400 K": 1.1, "500 K": 1.15, "600 K": 1.18}}, "dielectric_response": {"method": "Perturbation theory in r²SCAN+rVV10 by our DFT code, on a shifted 2×2×2 mesh, with the ions' part from the harmonic modes at Γ. One soft mode can dominate that part in a cell.", "known_error": "These weren't themselves checked against measurements. In 356 oxide cells both constants were a median 2% above those of a method in VASP, whose static constant erred by about 25% against measured oxides. That one was 1.6 to 1.8 times too high for five of nine films with much La or Zr, and only 0.4 to 0.6 of the four highest measured constants, those of Nb₂O₅, SrTa₂O₆, LaLuO₃ and a bismuth borate.", "electronic_dielectric_constant": 4.67, "static_dielectric_constant": 24.6, "mean_born_charges_e": {"O": -2.57, "Si": 3.39, "Ta": 6.19, "Zr": 5.24}}, "run_times": ["r²SCAN+rVV10 relaxation, perturbation theory with a field and Allen–Feldman sums in our DFT code (101 atoms): 523 s on 16 vCPUs (AMD EPYC)."]}